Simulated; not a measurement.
{"title": "GeH₂(g) + H* → GeH₃*, at a surface Ge atom next to Ge on H-covered Si(001)-2×1", "sort": "insertion in a surface bond", "process": "epitaxy on Si from the vapour, or its doping, pretreatment or contamination", "equation": "GeH₂(g) + H* → GeH₃*", "surface": "H-covered Si(001)-2×1: rows of dimers, eight to a cell. Each dangling bond bears H. The site is the two atoms of one dimer (Ge and Ge), which each bear H. The step takes place at the first of those two atoms. In the equation, * marks a group on the surface.", "molecules": ["germylene"], "series": [{"series": "insertion in a surface bond, as the reaction changes (crystal: Si; face: (001)-2×1; cover of the other sites: H; at a surface Ge atom next to Ge)", "what_changes": "the reaction", "here": "GeH₂(g) + H* → GeH₃*"}, {"series": "insertion in a surface bond, as the site's atoms change (reaction: GeH₂(g) + H* → GeH₃*; crystal: Si; face: (001)-2×1; cover of the other sites: H)", "what_changes": "the site's atoms", "here": "at a surface Ge atom next to Ge"}], "method": {"slab": "The slab has 7 atomic layers, and was built at the bulk's r²SCAN+rVV10 lattice constants. Its lowest two layers are held, as is the underside's ending of H. The top's reconstruction and cover were chosen, and weren't tested against others. For this record DFT relaxed all but the 64 held atoms of the slab's 160 (Ge₂Si₁₁₀H₄₈), in a periodic cell of 15.37 by 15.37 Å at 90° (2.36 nm²) that is 25 Å high.", "dft": "Plane-wave PAW DFT in our DFT code, with a cutoff of 510 eV (around which the plane waves fade out), the single k-point (0.25, 0.25), Gaussian smearing of 0.02 eV and a dipole correction. Each gas is one molecule in a box, at the same cutoff. Structures were converged on r²SCAN+rVV10's own forces, to 0.03 eV/Å unless a doubt says otherwise, by our optimiser, in which a learned potential only chooses the next point. Each energy is then a single point with a search for lower electronic states, magnetic ones included. The values in HSE06-D3(BJ), rev-vdW-DF2, RPBE and ωB97M-V are such single points on r²SCAN+rVV10's structures, and not those methods' own minima or saddles. RPBE has no dispersion term, so can put a state that dispersion binds, as it does a large adsorbed molecule, far too high.", "search": "Paths were searched with the potential PET-MAD (PET-MAD-S 1.6, learned from r²SCAN without spin), with D3(BJ) added. From 1 choice of reacting atoms it relaxed 107 poses with the bonds half made, tried to climb from 13 of them to saddles, and drove the bonds from 10 other starts, and found 16 paths, repeats included. 3 of the lowest paths were then tried in DFT. The record gives one that runs downhill from the gas if there is one, and otherwise the lowest, preferring those without side reactions. Each saddle has a negative curvature in DFT, and was followed down on both sides. A lower path, or another reaction altogether, may exist. Any barrier between the gas and the path's start wasn't searched for in DFT.", "clusters": "A value “on a cluster” is the slab's in ωB97M-V, plus the named method's less ωB97M-V's on H12Ge3Si2, which is cut from each structure around the reacting atoms, with H on its 8 cut bonds. A gas is its own cluster. Those runs are our DFT code's, all-electron and scalar-relativistic, with the functionals in x2c-TZVPPall with added diffuse functions, and with no counterpoise correction. CCSD(T) is on restricted Hartree–Fock orbitals, with a frozen core and frozen natural orbitals, in x2c-TZVPPall, and MP2 adds the step to x2c-QZVPPall with diffuse functions, without extrapolating. Whatever the cluster leaves out, such as most of a molecule's binding by dispersion, stays the hybrid's. As a test of the cut, the change from r²SCAN+rVV10 to ωB97M-V in the barrier differs by 0.05 eV between cluster and slab, or 47% of that value.", "zero_point_terms": "They are harmonic, from the vibrations of 9 atoms at and around the reacting bonds, with all the others held. Each is for r²SCAN+rVV10's own states, and needn't suit a method whose value is between others.", "warnings": "The optimiser's points go through the program's interface for dynamics, which can warn of a trajectory's energy whenever the search jumps to an unrelated structure. A real change of electronic state at a given structure shows against its single point, and is then listed as a doubt."}, "known_errors": ["This sort of step hasn't been checked against measurements. Where 17 of our saddles' energies from the gas were set against experiments, mostly for small molecules on silicon and metals, r²SCAN+rVV10 was off by 0.38 eV on average (70% of their mean size), and too low in 16. On the same structures the error was 0.30 eV (55%) in rev-vdW-DF2, 0.28 eV (51%) in RPBE.", "In 94 random steps of this kind, a second search with two to four times the tries found a path more than 0.1 eV lower, or one with no barrier, in 6, where barriers averaged 1.0 eV. Six slower ones hadn't ended, and neither search can find a mechanism that wasn't among its routes.", "On our structures, mostly of non-metals, VASP's single points repeated 133 of r²SCAN+rVV10's barriers to 0.008 eV on average (1% of their mean size), and 159 reaction energies to 0.012 eV (1%). A finer k-mesh moved such values by under 0.01 eV on average (under 1%), and by 0.17 eV at most.", "Energies are electronic ones, extrapolated to no smearing, with no zero-point, thermal or entropy terms and no spin–orbit coupling. They hold for this slab and coverage, and the slab's size wasn't varied for this case."], "reacting_bonds": {"site_and_mechanism": "the Ge atom enters the Ge–H bond", "bonds_to_form": ["Ge161–Ge11", "Ge161–H159"], "bonds_to_break": ["Ge11–H159"]}, "outcome": "One saddle was found on the path.", "values": [{"quantity": "barrier", "definition": "The energy of the saddle less that of the path's start.", "eV": {"r²SCAN+rVV10": 0.11, "CCSD(T) on a cluster": 0.26, "HSE06-D3(BJ)": 0.19, "rev-vdW-DF2": 0.11, "RPBE": -0.06, "ωB97M-V": 0.31}, "agreement": "The slab's 4 methods with dispersion span 0.20 eV, or 182% of r²SCAN+rVV10's value. RPBE, without dispersion, has the opposite sign to r²SCAN+rVV10.", "zero_point_term_to_add_eV": {"r²SCAN+rVV10": -0.03}}, {"quantity": "saddle's energy from the gas", "definition": "The energy of the saddle less that of the reactants apart. It's negative where the saddle lies below the gas's level.", "eV": {"r²SCAN+rVV10": -0.97, "CCSD(T) on a cluster": -0.64, "HSE06-D3(BJ)": -0.95, "rev-vdW-DF2": -0.89, "RPBE": -0.46, "ωB97M-V": -0.57}, "agreement": "The slab's 4 methods with dispersion agree on the sign, and span 0.40 eV, or 41% of r²SCAN+rVV10's value. RPBE, without dispersion, has the same sign as r²SCAN+rVV10.", "zero_point_term_to_add_eV": {"r²SCAN+rVV10": 0.06}}, {"quantity": "reverse barrier", "definition": "The energy of the saddle less that of intermediate 2.", "eV": {"r²SCAN+rVV10": 1.43, "CCSD(T) on a cluster": 1.6, "HSE06-D3(BJ)": 1.49, "rev-vdW-DF2": 1.24, "RPBE": 1.34, "ωB97M-V": 1.58}, "agreement": "The slab's 4 methods with dispersion span 0.34 eV, or 24% of r²SCAN+rVV10's value.", "zero_point_term_to_add_eV": {"r²SCAN+rVV10": -0.08}}, {"quantity": "largest rise", "definition": "Each method's own largest rise from one state to a later one, between the reactants and the products, among the states that it calculated. In r²SCAN+rVV10 it's from the path's start to the saddle.", "eV": {"r²SCAN+rVV10": 0.11, "CCSD(T) on a cluster": 0.26, "HSE06-D3(BJ)": 0.19, "rev-vdW-DF2": 0.11, "RPBE": 0.01, "ωB97M-V": 0.31}, "agreement": "The slab's 4 methods with dispersion span 0.20 eV, or 182% of r²SCAN+rVV10's value.", "zero_point_term_to_add_eV": {"r²SCAN+rVV10": -0.03}}, {"quantity": "adsorption energy", "definition": "The energy of the path's start less that of the reactants apart. It's negative where the gas binds, before it reacts. Only places near the reacting sites were searched.", "eV": {"r²SCAN+rVV10": -1.08, "CCSD(T) on a cluster": -0.9, "HSE06-D3(BJ)": -1.14, "rev-vdW-DF2": -0.99, "RPBE": -0.39, "ωB97M-V": -0.88}, "agreement": "The slab's 4 methods with dispersion agree on the sign, and span 0.26 eV, or 24% of r²SCAN+rVV10's value. RPBE, without dispersion, has the same sign as r²SCAN+rVV10.", "zero_point_term_to_add_eV": {"r²SCAN+rVV10": 0.09}}, {"quantity": "reaction energy", "definition": "The energy of the path's end less that of the reactants apart. It's negative where the step releases energy. The product is the minimum in which this path ends, and may not be the lowest.", "eV": {"r²SCAN+rVV10": -2.39, "CCSD(T) on a cluster": -2.23, "HSE06-D3(BJ)": -2.43, "rev-vdW-DF2": -2.12, "RPBE": -1.79, "ωB97M-V": -2.14}, "agreement": "The slab's 4 methods with dispersion agree on the sign, and span 0.31 eV, or 13% of r²SCAN+rVV10's value. RPBE, without dispersion, has the same sign as r²SCAN+rVV10.", "zero_point_term_to_add_eV": {"r²SCAN+rVV10": 0.14}}], "rate_constants": {"about": "log₁₀ of rates in s⁻¹ over one saddle at one site, by harmonic transition-state theory. Each takes its method's energies, and r²SCAN+rVV10's quantum vibrations of the atoms that the zero-point terms cover, with those under 50 cm⁻¹ raised to that. The spread is that of the methods with dispersion. It isn't the whole error, since tunnelling, other paths, anharmonic motion and the other atoms' entropy are left out. None is given where a barrier is too low for the theory, or from a molecule that the method binds by under 3kT. They haven't been checked against measurements, and aren't rates of growth or etching.", "tables": [{"of": "From the path's start over the saddle. The molecule can desorb instead, so this doesn't rank gases by how readily they react.", "rates": [{"celsius": 400, "log10_per_second": {"r²SCAN+rVV10": 12.2, "CCSD(T) on a cluster": 11.1, "HSE06-D3(BJ)": 11.6, "rev-vdW-DF2": null, "RPBE": null, "ωB97M-V": 10.7}}, {"celsius": 600, "log10_per_second": {"r²SCAN+rVV10": null, "CCSD(T) on a cluster": 11.6, "HSE06-D3(BJ)": 12.0, "rev-vdW-DF2": null, "RPBE": null, "ωB97M-V": 11.3}}, {"celsius": 800, "log10_per_second": {"r²SCAN+rVV10": null, "CCSD(T) on a cluster": 11.9, "HSE06-D3(BJ)": 12.2, "rev-vdW-DF2": null, "RPBE": null, "ωB97M-V": 11.6}}, {"celsius": 1000, "log10_per_second": {"r²SCAN+rVV10": null, "CCSD(T) on a cluster": 12.1, "HSE06-D3(BJ)": 12.3, "rev-vdW-DF2": null, "RPBE": null, "ωB97M-V": 11.8}}]}, {"of": "Backwards from intermediate 2 over the saddle.", "rates": [{"celsius": 400, "log10_per_second": {"r²SCAN+rVV10": 2.5, "CCSD(T) on a cluster": 1.2, "HSE06-D3(BJ)": 2.1, "rev-vdW-DF2": 3.9, "RPBE": 3.2, "ωB97M-V": 1.4}, "spread_in_decades": 2.7}, {"celsius": 600, "log10_per_second": {"r²SCAN+rVV10": 4.9, "CCSD(T) on a cluster": 3.9, "HSE06-D3(BJ)": 4.5, "rev-vdW-DF2": 6.0, "RPBE": 5.4, "ωB97M-V": 4.0}, "spread_in_decades": 2.1}, {"celsius": 800, "log10_per_second": {"r²SCAN+rVV10": 6.4, "CCSD(T) on a cluster": 5.5, "HSE06-D3(BJ)": 6.1, "rev-vdW-DF2": 7.2, "RPBE": 6.8, "ωB97M-V": 5.7}, "spread_in_decades": 1.7}, {"celsius": 1000, "log10_per_second": {"r²SCAN+rVV10": 7.4, "CCSD(T) on a cluster": 6.7, "HSE06-D3(BJ)": 7.2, "rev-vdW-DF2": 8.1, "RPBE": 7.7, "ωB97M-V": 6.8}, "spread_in_decades": 1.4}]}]}, "notes": ["Where two minima follow each other on the path, the saddle between them wasn't located. They can differ in conformation or in bonding."], "states": {"about": "All of these are r²SCAN+rVV10's, unless a key names another method. An atom's number is its place in the cell, and a bonded neighbour is any atom within about 1.3 times the sum of the covalent radii, which at a saddle can be a mere contact. Energies count from the surface before the step, with any arriving gas far away. An imaginary wavenumber is from DFT's curvature along a direction that the optimiser's model gave, so its size is a lower limit. Stiff vibrations are the harmonic ones above 1300 cm⁻¹, of the atoms around the reacting bonds alone. Bader's charges are left out where their basins were doubtful, and on a slab with covalent bonds between like atoms, where their signs can mislead. Löwdin's are on another scale, and are too positive by the electrons that their orbitals miss, as their mean shows. A slab's gap and edges are those of the whole thin slab at its k-points, surface states and underside included, so they aren't the material's own. Those points omit Γ, so they can overstate even the slab's gap, and serve only to compare states. Where a molecule has no bound empty level, its LUMO is a state of its box. The dipole is the whole cell's, and is positive where its positive end is on top.", "in_order": [{"state": "the surface before the step", "is": "a minimum", "lengths_Å": {"Ge11–H159": 1.54}, "stiff_vibrations_per_cm": [2061, 2067], "bonded_neighbours_Å": {"Ge11": "H159 1.54, Si23 2.39, Si27 2.39, Ge12 2.49", "H159": "Ge11 1.54"}, "loewdin_charges_e": {"Ge11": 0.05, "H159": -0.01, "mean of all atoms": 0.04}, "gap_eV": {"r²SCAN+rVV10": 1.99, "HSE06-D3(BJ)": 2.44}, "band_edges_from_the_vacuum_eV": {"r²SCAN+rVV10": {"highest_filled": -5.37, "lowest_empty": -3.38}, "HSE06-D3(BJ)": {"highest_filled": -5.62, "lowest_empty": -3.17}}, "dipole_e_Å": 0.21}, {"state": "the arriving gas", "is": "a molecule of GeH₂", "stiff_vibrations_per_cm": [1905, 1916], "bonded_neighbours_Å": {"Ge161": "H162 1.59, H163 1.59"}, "loewdin_charges_e": {"Ge161": 0.25, "mean of all atoms": 0.04}, "homo_lumo_gap_eV": {"r²SCAN+rVV10": 2.47, "HSE06-D3(BJ)": 3.18}}, {"state": "the path's start", "is": "a minimum", "energy_eV": -1.08, "lengths_Å": {"Ge161–Ge11": 3.0, "Ge161–H159": 1.78, "Ge11–H159": 1.68}, "stiff_vibrations_per_cm": [1339, 1872, 1881, 2070], "bonded_neighbours_Å": {"Ge11": "H159 1.68, Si27 2.37, Si23 2.38, Ge12 2.50, Ge161 3.00", "H159": "Ge11 1.68, Ge161 1.78", "Ge161": "H163 1.58, H162 1.58, H159 1.78, Ge11 3.00"}, "loewdin_charges_e": {"Ge11": 0.15, "H159": -0.03, "Ge161": 0.07, "mean of all atoms": 0.04}, "gap_eV": {"r²SCAN+rVV10": 1.94, "HSE06-D3(BJ)": 2.39}, "dipole_e_Å": 0.07}, {"state": "intermediate 1", "is": "a minimum", "energy_eV": -0.99, "lengths_Å": {"Ge161–Ge11": 2.89, "Ge161–H159": 1.68, "Ge11–H159": 1.76}}, {"state": "the saddle", "is": "a saddle", "energy_eV": -0.97, "lengths_Å": {"Ge161–Ge11": 2.76, "Ge161–H159": 1.6, "Ge11–H159": 1.96}, "angles_deg": {"H159–Ge11–Ge161": 35, "Ge11–H159–Ge161": 101}, "imaginary_wavenumber_per_cm": 82, "stiff_vibrations_per_cm": [1808, 1951, 1975, 2064], "bonded_neighbours_Å": {"Ge11": "H159 1.96, Si27 2.40, Si23 2.40, Ge12 2.50, Ge161 2.76", "H159": "Ge161 1.60, Ge11 1.96", "Ge161": "H162 1.57, H163 1.57, H159 1.60, Ge11 2.76"}, "loewdin_charges_e": {"Ge11": 0.15, "H159": -0.01, "Ge161": 0.07, "mean of all atoms": 0.04}, "gap_eV": {"r²SCAN+rVV10": 1.98, "HSE06-D3(BJ)": 2.43}, "dipole_e_Å": 0.11}, {"state": "intermediate 2", "is": "a minimum", "energy_eV": -2.4, "lengths_Å": {"Ge161–Ge11": 2.41, "Ge161–H159": 1.53, "Ge11–H159": 3.26}, "stiff_vibrations_per_cm": [2056, 2122, 2139, 2139], "bonded_neighbours_Å": {"Ge11": "Si23 2.40, Si27 2.40, Ge161 2.41, Ge12 2.49", "H159": "Ge161 1.53", "Ge161": "H162 1.53, H159 1.53, H163 1.53, Ge11 2.41"}, "loewdin_charges_e": {"Ge11": -0.04, "H159": -0.03, "Ge161": 0.28, "mean of all atoms": 0.04}, "gap_eV": {"r²SCAN+rVV10": 1.99, "HSE06-D3(BJ)": 2.44}, "dipole_e_Å": 0.22}, {"state": "the path's end", "is": "a minimum", "energy_eV": -2.39, "lengths_Å": {"Ge161–Ge11": 2.42, "Ge161–H159": 1.53, "Ge11–H159": 3.28}, "stiff_vibrations_per_cm": [2058, 2119, 2136, 2140], "bonded_neighbours_Å": {"Ge11": "Si27 2.39, Si23 2.40, Ge161 2.42, Ge12 2.50", "H159": "Ge161 1.53", "Ge161": "H159 1.53, H162 1.53, H163 1.53, Ge11 2.42"}, "loewdin_charges_e": {"Ge11": -0.04, "H159": -0.03, "Ge161": 0.28, "mean of all atoms": 0.04}, "gap_eV": {"r²SCAN+rVV10": 1.99, "HSE06-D3(BJ)": 2.44}, "dipole_e_Å": 0.23}]}, "structures": {"about": "Positions in Å of the reacting groups and the atoms that hold them, with the vacuum along +z. The slab is periodic in its plane, so two bonded atoms may be printed a cell apart. The minima and saddles are r²SCAN+rVV10's.", "the path's start": "Ge11 8.38 7.69 14.93; Ge12 10.88 7.69 15.03; Si23 7.79 5.72 13.74; Si27 7.79 9.66 13.74; H159 7.93 7.69 16.54; Ge161 6.21 7.69 16.99; H162 5.89 6.53 15.95; H163 5.89 8.83 15.94", "the saddle": "Ge11 8.37 7.68 15.02; Ge12 10.87 7.69 15.03; Si23 7.79 5.72 13.76; Si27 7.79 9.64 13.76; H159 8.13 8.58 16.75; Ge161 7.31 7.47 17.55; H162 8.26 6.26 17.24; H163 6.21 7.20 16.47", "the path's end": "Ge11 8.35 7.69 15.04; Ge12 10.85 7.69 15.03; Si23 7.79 5.75 13.77; Si27 7.80 9.63 13.75; H159 8.35 8.43 18.25; Ge161 7.38 7.80 17.25; H162 7.00 6.41 17.75; H163 6.12 8.66 17.19"}, "run_times": ["relaxations with the learned potential PET-MAD and D3(BJ) (160 atoms): 35 s on 8 vCPUs (AMD EPYC).", "search for the step's paths with the learned potential PET-MAD and D3(BJ) (163 atoms): 1,479 s on 16 vCPUs (AMD EPYC).", "r²SCAN+rVV10 relaxation in our DFT code, with the learned potential PET-MAD choosing the steps, 4 runs (160 to 163 atoms): 67 to 111 s each on 16 vCPUs (AMD EPYC).", "r²SCAN+rVV10 single point in our DFT code, with a search for lower electronic states, 9 runs (160 to 163 atoms): 87 to 187 s each on 16 vCPUs (AMD EPYC).", "r²SCAN+rVV10 relaxation of a molecule in our DFT code, with the learned potential PET-MAD choosing the steps (3 atoms): 18 s on 8 vCPUs (AMD EPYC).", "r²SCAN+rVV10 single point of a molecule in our DFT code, with a search for lower electronic states (3 atoms): 21 s on 8 vCPUs (AMD EPYC).", "r²SCAN+rVV10 search for saddles and their ends in our DFT code, with the learned potential PET-MAD choosing the steps (163 atoms): 2,965 s on 16 vCPUs (AMD EPYC).", "rev-vdW-DF2 single point of a molecule in our DFT code, with a search for lower electronic states (3 atoms): 18 s on 8 vCPUs (AMD EPYC).", "RPBE single point of a molecule in our DFT code, with a search for lower electronic states (3 atoms): 14 s on 8 vCPUs (AMD EPYC).", "HSE06-D3(BJ) single point of a molecule in our DFT code, with a search for lower electronic states (3 atoms): 18 s on 8 vCPUs (AMD EPYC).", "ωB97M-V single point of a molecule in our DFT code, with a search for lower electronic states (3 atoms): 42 s on 8 vCPUs (AMD EPYC).", "rev-vdW-DF2 single point in our DFT code, with a search for lower electronic states (160 atoms): 69 s on 16 vCPUs (AMD EPYC).", "RPBE single point in our DFT code, with a search for lower electronic states (160 atoms): 40 s on 16 vCPUs (AMD EPYC).", "HSE06-D3(BJ) single point in our DFT code, with a search for lower electronic states (160 atoms): 26 s on one H200.", "ωB97M-V single point in our DFT code, with a search for lower electronic states (160 atoms): 59 s on one H200.", "rev-vdW-DF2 single points on 4 structures in our DFT code, with a search for lower electronic states (163 atoms): 413 s on 16 vCPUs (AMD EPYC).", "RPBE single points on 4 structures in our DFT code, with a search for lower electronic states (163 atoms): 358 s on 16 vCPUs (AMD EPYC).", "HSE06-D3(BJ) single points on 4 structures in our DFT code, with a search for lower electronic states (163 atoms): 90 s on one H200.", "ωB97M-V single points on 4 structures in our DFT code, with a search for lower electronic states (163 atoms): 280 s on one H200.", "r²SCAN+rVV10 force constants by finite differences in our DFT code, 5 runs (160 to 163 atoms): 331 to 1,017 s each on 16 vCPUs (AMD EPYC).", "r²SCAN+rVV10 force constants by finite differences in our DFT code (3 atoms): 59 s on 8 vCPUs (Intel Xeon).", "single points of a molecule or a capped cluster in HSE06-D3(BJ), ωB97M-V, r²SCAN+rVV10, in a triple-zeta basis, in our DFT code, 6 runs (3 to 17 atoms): 6 to 31 s each on 8 vCPUs (AMD EPYC, Intel Xeon).", "CCSD(T) of a molecule or a capped cluster in a triple-zeta basis, with MP2 in a quadruple-zeta one, in our DFT code, 5 runs (14 to 17 atoms): 30 to 91 s each on 16 vCPUs (AMD EPYC).", "CCSD(T) of a molecule or a capped cluster in a triple-zeta basis, with MP2 in a quadruple-zeta one, in our DFT code (3 atoms): 8 s on 8 vCPUs (Intel Xeon)."]}